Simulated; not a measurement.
{"formula": "YZn3N3", "space_group": "P6_3/mmc", "property": "point defect", "of": {"defect": "Zr on Y's site"}, "method": {"name": "HSE06 supercell at one k-point, with the atoms held where r²SCAN left them after a search in PBEsol, and corrected for its size", "program": "VASP 6.6.1, with our DFT code for the band gap and the permittivities, and pydefect 0.10.1 for the correction", "known_error": "Twenty donors' levels were 0.13 eV from measured ones on average, but the eight deeper than 0.1 eV were 0.3 off and the worst 1.2."}, "notes": ["Charges from +1 to −1 were calculated, in a supercell of 126 atoms whose images lie 10.2 Å apart. There, at one mean-value k-point, away from Γ, VASP relaxed ten defect structures with PBEsol, and then, with r²SCAN, the best at each charge that the defect held. A relaxation stops, often at its first step in the second functional, once it is predicted to gain under 4 meV more in the first or 8 meV in the second, and that gain is counted. One that runs out of steps may have up to 50 meV left. The size correction (after Kumagai and Oba) uses a static permittivity of 21 to 22 by axis.", "Only the nearest neighbours are listed, so longer bonds may be left out.", "A shallow level's depth isn't the hybrid's own, since the model takes its mass and permittivity from the study in r²SCAN."], "caution": "Some of these results are doubtful; see the notes after them.", "structure": {"cell": {"a": 3.4, "c": 17.219}, "sites": [["Y", "2a", 0, 0, 0], ["Zn", "2c", "1/3", "2/3", 0.25], ["Zn", "4f", "1/3", "2/3", 0.6329], ["N", "2d", "1/3", "2/3", 0.75], ["N", "4f", "1/3", "2/3", 0.0802]], "relaxed_in": "r²SCAN", "starting_structure": "a guess, made by putting other elements into a structure that a learned potential had relaxed, and scaling its cell"}, "values": {"host_band_gap_eV": 1.84, "stable_charges": [1, 0], "transition_levels": [{"charges": "+1/0", "above_valence_band_eV": 1.84, "below_conduction_band_eV": 0.0, "kind": "shallow donor"}]}, "ground_state": {"method": "r²SCAN", "program": "our DFT code", "energy_above_hull_meV_per_atom": 0, "magnetic_order": "none"}, "notes_on_the_results": {"notes": ["VASP then ran HSE06 on two of the defect's structures and on the perfect cell, with the atoms held. Those are the states that were stable in r²SCAN or might become so, with any other spin that lay lowest in PBEsol but that neither of the two could hold, and the hybrid hasn't tested any other charge. The valence-band top is the perfect cell's highest level, moved by r²SCAN's step from its k-point to the true top, and the gap of 1.8 eV is HSE06's by our DFT code.", "As the Fermi level rises through the gap, the defect's charge goes from +1 to 0. (+1/0) is shallow: no deeper state of its electron was found, and a hydrogen-like model with a calculated band mass of 0.18 free-electron masses binds it by under 0.01 eV. No negative state was found to be stable in the gap.", "Counting from the valence-band top, the study from r²SCAN's energies, in the same gap, has (+1/0) shallow, under 0.01 eV from the conduction-band bottom by a hydrogen-like model.", "At a charge of +1, it has 6 N at 2.28 Å, where Y had 6 N at 2.40 Å.", "Where Zr has a partly filled d or f shell, its levels are less sure, since its structures and spins come from semilocal functionals, and a hybrid too can misplace such a shell. At a charge of −1 the extra electrons spread widely from each of the search's usual starting structures that settled in PBEsol, whose conduction band lies too low. So four distorted starting structures were relaxed again at a k-point where that band lies 0.38 eV higher. None gave a settled structure with those electrons localised in the gap. A DX centre isn't ruled out.", "The remaining notes are on the crystal's structure and ground state.", "At its size, the gap in r²SCAN is typically 20 to 40% too narrow, by our tests, and can be under half the real one."]}, "run_times": {"this_property": ["Our DFT code, r²SCAN single point (14 atoms, 98 k-points): 8 s on 4 vCPUs (AMD EPYC).", "Our DFT code, HSE06 single point (14 atoms, 128 k-points): 29 s on 16 vCPUs (AMD EPYC).", "Our DFT code, r²SCAN single point with band energies (14 atoms, 162 k-points, bands at 4 k-points): 10 s on 4 vCPUs (AMD EPYC).", "Our DFT code, r²SCAN DFPT Γ-point phonons, permittivity and Born charges with their ground state (14 atoms, 162 k-points, 507-point k-mesh for the density and further k-points of its own for the field's response): 88 s on 16 vCPUs (AMD EPYC).", "pydefect, finite-size charge corrections, 14 runs: 2 to 5 s each on 4 vCPUs, summing to 44 s.", "Its runs, timed or not, include those on the perfect crystal, and the semilocal search for the defect's structures."]}}